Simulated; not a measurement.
{"formula": "CsTlGe2F6", "space_group": "C2/c", "property": "electric field gradients and quadrupole couplings", "method": {"name": "r²SCAN", "program": "dft", "known_error": "In our tests on 74 crystals, 83 quadrupole couplings of various elements lay typically 10% from the measured ones, and within 25% four times in five, though small ones can be far off."}, "notes": ["The gradients are for atoms at rest. Vzz is the tensor's principal value of largest size. A coupling is the size of eQVzz/h, for the isotope's tabulated quadrupole moment Q (Stone, IAEA, INDC(NDS)-0833, 2021). A site's number counts its element's sites in the structure's order.", "Spin–orbit coupling is left out, which can move the gradients at and beside Tl. In our tests it moved some heavy elements' by next to nothing, and Bi's in Bi₂Se₃ by over half.", "We haven't compared a gradient at Tl with measurement, so the known error doesn't cover it.", "The remaining notes are on the crystal's structure and ground state.", "Without spin–orbit coupling, the gap in r²SCAN of a halide of Tl or Pb is typically about 10% too narrow.", "With spin–orbit coupling a gap in r²SCAN is usually too narrow, so it needn't be nearer the real one than the gap without."], "structure": {"cell": {"a": 9.622, "b": 12.001, "c": 7.664, "beta": 106.85}, "sites": [["Cs", "4e", 0, 0.1582, 0.25], ["Tl", "4e", 0, 0.5556, 0.25], ["Ge", "8f", 0.1796, 0.1423, 0.8205], ["F", "8f", 0.1185, 0.3646, 0.1014], ["F", "8f", 0.1778, 0.0455, 0.6359], ["F", "8f", 0.1801, 0.2661, 0.6807]], "relaxed_in": "r²SCAN", "starting_structure": "a calculated one from the Alexandria database"}, "values": {"sites": {"Cs": {"Vzz_1e21_V_per_m2": -2.85, "asymmetry": 0.58, "Vzz_axis": "at 65° to its shortest bond (to F)", "isotope": "133Cs", "quadrupole_coupling_size_MHz": 0.236, "highest_NQR_line_MHz": 0.049}, "Tl": {"Vzz_1e21_V_per_m2": 3.6, "asymmetry": 0.07}, "Ge": {"Vzz_1e21_V_per_m2": -18.5, "asymmetry": 0.12, "isotope": "73Ge", "quadrupole_coupling_size_MHz": 87.7, "highest_NQR_line_MHz": 14.6}, "F1": {"Vzz_1e21_V_per_m2": 9.3, "asymmetry": 0.07}, "F2": {"Vzz_1e21_V_per_m2": 10.2, "asymmetry": 0.13}, "F3": {"Vzz_1e21_V_per_m2": 9.75, "asymmetry": 0.04}}}, "ground_state": {"method": "r²SCAN", "program": "dft", "energy_above_hull_meV_per_atom": 78, "magnetic_order": "none"}, "run_times": {"this_property": ["r²SCAN single point with electric field gradients (20 atoms, 96 k-points): 15 s on 16 vCPUs (Intel Xeon)."]}}